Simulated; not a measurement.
{"formula": "C13H11BrO2", "space_group": "P2_1", "property": "refractive index and optical absorption", "method": {"name": "r²SCAN+rVV10 by independent particles, moved to HSE06's gap, without excitons, local fields, phonons or spin–orbit coupling", "program": "dft", "known_error": "In our tests on three crystals of molecules or rare-gas atoms the refractive index was 6 to 9% too high, partly because their relaxed cells are denser than the measured ones."}, "notes": ["Local fields, which are strong in a molecule or a molecular ion, would lower the index most along its bonds, and can halve the birefringence, though they hardly changed a carbonate's.", "The onsets rest on HSE06's gap, which is too narrow in such crystals, and leave out excitons, which lower a real edge and so take back much of that error, or reverse it. In our two tests, that gap lay 0.3 and 0.4 eV above the measured edge of absorption.", "Coordinates of k are in the reciprocal axes of the conventional cell.", "The remaining notes are on the crystal's structure and ground state.", "In a crystal of molecules, the gap in r²SCAN+rVV10 was typically 35 to 45% narrower than by G₀W₀ in our tests."], "values": {"refractive_index_at_long_wavelengths": 1.85, "electronic_permittivity": 3.47, "refractive_index_at_589_nm": 1.95, "refractive_index_at_589_nm_by_polarisation": {"along b": 1.6, "at 14° from a": 1.92, "at 17° from c": 2.34}, "birefringence_at_long_wavelengths": 0.545, "birefringence_at_589_nm": 0.742, "abbe_number": 7.7, "onset_of_direct_absorption_at_1_per_μm_eV": 2.98, "onset_above_band_gap_eV": 0.12, "onset_of_direct_absorption_at_10_per_μm_eV": 2.99, "direct_absorption_at_589_nm_per_μm": 0, "efficiency_of_an_ideal_solar_cell_0.5_μm_thick_by_direct_absorption_percent": 3.3}, "structure": {"cell": {"a": 7.437, "b": 6.565, "c": 10.635, "beta": 93.07}, "sites": [["C", "2a", 0.0395, 0.0017, 0.3532], ["C", "2a", 0.0413, 0.9741, 0.4905], ["C", "2a", 0.0562, 0.0108, 0.0921], ["C", "2a", 0.0667, 0.0177, 0.9623], ["C", "2a", 0.0894, 0.5202, 0.115], ["C", "2a", 0.1132, 0.4747, 0.7194], ["C", "2a", 0.1124, 0.5, 0.8534], ["C", "2a", 0.2054, 0.0741, 0.2914], ["C", "2a", 0.2223, 0.9522, 0.5603], ["C", "2a", 0.2554, 0.5101, 0.0608], ["C", "2a", 0.2698, 0.4986, 0.9322], ["C", "2a", 0.3743, 0.0655, 0.4992], ["C", "2a", 0.379, 0.0098, 0.3605], ["H", "2a", 0.0824, 0.531, 0.2164], ["H", "2a", 0.1981, 0.0232, 0.9234], ["H", "2a", 0.2006, 0.241, 0.2869], ["H", "2a", 0.207, -0.0027, 0.6582], ["H", "2a", 0.2362, 0.4283, 0.6767], ["H", "2a", 0.2508, 0.7877, 0.5607], ["H", "2a", 0.3536, 0.2298, 0.508], ["H", "2a", 0.4003, 0.4869, 0.8919], ["H", "2a", 0.3957, 0.8453, 0.3491], ["H", "2a", 0.4906, 0.0862, 0.317], ["H", "2a", 0.5033, 0.029, 0.548], ["O", "2a", 0.0991, 0.4656, 0.4536], ["O", "2a", 0.2115, 0.9992, 0.1638], ["Br", "2a", 0.4676, 0.5045, 0.1688]], "relaxed_in": "r²SCAN+rVV10", "starting_structure": "a measured one from the Crystallography Open Database"}, "ground_state": {"method": "r²SCAN+rVV10", "program": "dft", "energy_above_hull_meV_per_atom": 214, "magnetic_order": "none"}, "notes_on_the_results": {"notes": ["Every transition is moved up by 0.76 eV, which makes the least direct gap 2.98 eV, as in HSE06. The band gap in HSE06 is 2.85 eV, and without phonons nothing is absorbed between the two.", "The transition across r²SCAN+rVV10's least direct gap, at a point near k = (0.16, 0, −0.49), is weak: its Kane energy 2|p|²/m is 0.31 eV, as a mean over polarisations. The first transition at that point whose mean Kane energy is 1 eV or more lies 1.10 eV higher. But absorption is strong just above that gap, so the transition across the least direct gap doesn't describe the edge.", "Some polarisation reaches 1 per μm at 2.98 eV, and each has done so by 3.83 eV. But they don't all reach it at once until 3.99 eV.", "Up to 10 eV, the mean ε₂, smoothed by 0.1 eV, has 7 peaks, of which the lowest in energy and the most prominent are 4.0 at 3.1 eV, 3.4 at 4.1 eV, 2.2 at 5.0 eV and 2.1 at 6.1 eV.", "The mean indices, the absorption, its onsets and the efficiency are from n and k averaged over the three principal polarisations, whose permittivities are the eigenvalues of the complex tensor. The electronic permittivity is the mean of those eigenvalues in the static limit, and so needn't be the mean index squared.", "Sunlight (AM1.5G) offers 2.7 mA/cm² above the band gap of 2.85 eV, of which a film 500 nm thick on a mirror, with no reflection at its front, absorbs 1.4 by direct transitions. With only the radiative loss of a perfect absorber with that gap, a film's efficiency would be 3.3%.", "At photon energies where a polarisation has a negative ε₁ and an ε₂ under 0.05, it reflects light and hardly absorbs it, so its k counts as zero in the absorption, the onsets and the efficiency. That holds for a uniform film, and for these smeared lines, which have no far tails. Lines with tails could absorb much of that light, and so could a film of very fine grains, unless all three ε₁ are negative. Counting that k would raise the efficiency from 3.3 to 3.7%.", "The remaining notes are on the crystal's structure and ground state.", "Its volume ends 7% smaller than in the measured structure from which it began. The calculation leaves out thermal and zero-point expansion."]}, "run_times": {"this_property": ["HSE06 single point with band energies (54 atoms, 18 k-points, bands at 7 k-points): 49 s on 16 vCPUs (AMD EPYC).", "r²SCAN+rVV10 single point with independent-particle optics (54 atoms, 36 k-points, 18-point k-mesh for the optics, 210 bands, k·p interpolation between the k-points): 33 s on 16 vCPUs (AMD EPYC).", "r²SCAN+rVV10 single point with independent-particle optics (54 atoms, 36 k-points, 1 k-point for the optics, 70 empty bands): 27 s on 16 vCPUs (AMD EPYC).", "Together these used 29 vCPU-minutes."]}}